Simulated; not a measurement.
{"formula": "NaVO2F2", "space_group": "P2_1", "property": "point defect", "of": {"defect": "O on F's site", "site": ["F", "2a", 0.1237, 0.9988, 0.8873]}, "method": {"name": "HSE06 supercell at one k-point, with the atoms held where r²SCAN left them after a search in PBEsol, and corrected for its size", "program": "VASP 6.6.1, with our DFT code for the band gap and the permittivities, and pydefect 0.10.1 for the correction"}, "notes": ["Only the nearest neighbours are listed, so longer bonds may be left out.", "The remaining notes are on the crystal's structure and ground state.", "In a chromate or an alkali metal's vanadate, the gap in r²SCAN can be too wide, as four were by 15 to 23% in our tests."], "caution": "Some of these results are doubtful; see the notes after them.", "structure": {"cell": {"a": 6.38, "b": 3.532, "c": 7.151, "beta": 109.55}, "sites": [["Na", "2a", 0.1294, 0, 0.2143], ["V", "2a", 0.3638, 0.0394, 0.7854], ["O", "2a", 0.2162, 0.0427, 0.5582], ["O", "2a", 0.4065, 0.5116, 0.8598], ["F", "2a", 0.1237, 0.9988, 0.8873], ["F", "2a", 0.3587, 0.4985, 0.2423]], "relaxed_in": "r²SCAN", "starting_structure": "a measured one from the Crystallography Open Database"}, "values": {"host_band_gap_eV": 3.86, "stable_charges": [3, 2, 1, -1], "transition_levels": [{"charges": "+3/+2", "above_valence_band_eV": 0.65, "below_conduction_band_eV": 3.21}, {"charges": "+2/+1", "above_valence_band_eV": 0.94, "below_conduction_band_eV": 2.92}, {"charges": "+1/-1", "above_valence_band_eV": 2.19, "below_conduction_band_eV": 1.67}]}, "ground_state": {"method": "r²SCAN", "program": "our DFT code", "energy_above_hull_meV_per_atom": 0, "magnetic_order": "none"}, "notes_on_the_results": {"notes": ["Charges from +3 to −1 were calculated, in a supercell of 72 atoms whose images lie 9.5 Å apart. There, at one mean-value k-point, away from Γ, VASP relaxed 17 defect structures with PBEsol, and then, with r²SCAN, the best at each charge that the defect held. A relaxation stops, often at its first step in the second functional, once it is predicted to gain under 4 meV more in the first or 8 meV in the second, and that gain is counted. One that runs out of steps may have up to 50 meV left. The size correction (after Kumagai and Oba) uses a static permittivity of 6 to 23 by axis. Of two sites it is on the one that is lowest at a charge of −1, by 0.01 eV in PBEsol. Its other charges were started only there, and on another site its levels may differ.", "VASP then ran HSE06 on five of the defect's structures and on the perfect cell, with the atoms held. Those are the states that were stable in r²SCAN or might become so, and the hybrid hasn't tested any other charge. The valence-band top is the perfect cell's highest level, moved by r²SCAN's step from its k-point to the true top, and the gap of 3.9 eV is HSE06's by our DFT code.", "As the Fermi level rises through the gap, the defect's charge goes from +3 to +2, then +1, then −1. (+3/+2) lies 0.65 eV above the valence-band top and 3.21 eV below the conduction-band bottom. (+2/+1) lies 0.94 eV above the valence-band top and 2.92 eV below the conduction-band bottom. (+1/−1) lies 2.19 eV above the valence-band top and 1.67 eV below the conduction-band bottom. It takes more than one electron at once (negative U), and there the charge 0 lies 0.56 eV higher.", "Counting from the valence-band top, the study from r²SCAN's energies, in the same gap, has (+3/+2) at 0.39 eV; (+2/+1) at 0.87 eV; (+1/−1) at 2.00 eV.", "At a charge of −1, it has 1 V at 1.69 Å and 3 Na at 2.32 to 2.35 Å, where F had 1 V at 1.91 Å and 3 Na at 2.33 Å. At a charge of +1, it has 1 O at 1.45 Å, 1 V at 1.86 Å and 1 Na at 2.33 Å, where F had 1 V at 1.91 Å and 3 Na at 2.33 Å (of which 2 Na are now 2.71 to 3.61 Å away), and lies 0.9 Å off the site. At a charge of +2, with one unpaired electron and 86% of the atoms' spin on two O, it has 1 O at 1.34 Å, 1 V at 1.98 Å and 1 Na at 2.40 Å, where F had 1 V at 1.91 Å and 3 Na at 2.33 Å (of which 2 Na are now 3.16 to 3.53 Å away), and lies 1.0 Å off the site. At a charge of +3, it has 2 O at 1.44 Å and 1 V at 2.08 Å, where F had 1 V at 1.91 Å and 3 Na at 2.33 Å (of which 3 Na are now 2.80 to 3.95 Å away), and lies 1.3 Å off the site.", "At a charge of +2, HSE06 leaves a force of 1.7 eV/Å, net of any in the perfect cell, on an atom, so that state might gain up to some tenths of an eV by relaxing.", "In the study in r²SCAN, the last hole at a charge of +3 and +2 is bound hardly more deeply, if at all, than one that traps itself in the perfect crystal, which gains 0.88 eV with its self-interaction avoided. So it may belong or pass to the host, and those charges may not be stable. In such a compound of V, HSE06's gap may be too wide as well as too narrow, and the levels' depths err with it."], "on_the_method": {"known_error": "This sort of defect wasn't checked systematically, but donors' levels deeper than 0.1 eV were 0.3 eV from measured ones on average, and anion vacancies' 0.5 eV."}}, "run_times": {"this_property": ["Our DFT code, r²SCAN single point (12 atoms, 60 k-points): 9 s on 4 vCPUs (AMD EPYC).", "Our DFT code, HSE06 single point with band energies (12 atoms, 60 k-points, bands at 4 k-points): 59 s on 16 vCPUs (AMD EPYC).", "Our DFT code, r²SCAN single point with band energies (12 atoms, 128 k-points, bands at 4 k-points): 13 s on 4 vCPUs (AMD EPYC).", "Our DFT code, r²SCAN DFPT Γ-point phonons, permittivity and Born charges with their ground state (12 atoms, 60 k-points, further k-points of its own for the field's response): 30 s on 16 vCPUs (AMD EPYC).", "pydefect, finite-size charge corrections, 22 runs: 2 to 3 s each on 4 vCPUs (AMD EPYC), summing to 62 s.", "Its runs, timed or not, include those on the perfect crystal, and the semilocal search for the defect's structures."]}}